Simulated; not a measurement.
{"formula": "NiCu14Au", "space_group": "Amm2", "property": "orbital make-up of the electronic states", "method": {"name": "r²SCAN, with Löwdin's projections of the states", "program": "our DFT code", "known_error": "In our tests on 61 crystals, our DFT code and VASP agreed within 0.05 eV on a centre and 1 point on a share nine times in ten, but another choice of orbitals often changes a share by 10 to 60% of itself, and typically moves a centre by 0.1 eV, or by 0.3 for an early metal's d and 0.7 for a metal's p."}, "notes": ["Our DFT code projects the states on free atoms' orbitals, made orthogonal by Löwdin's method, and our own script averages over energy, so counts and shares are approximate.", "A shell's centre is the mean energy of the middle 80% of its filled states, over all its element's atoms, and its marks are the means around their 10% and 90% points. Its count includes its share of the bonds, so a formally empty shell has one too.", "Energies are from the Fermi level, and states are counted down to −12 eV. A shell may have gaps between its marks, so its centre is a mean and needn't be a level. Weight in a distant band can pull a mark far out, and the centre too.", "Densities of states are of both spins, and are converged to about 5%, except beside narrow peaks and in dips. Those at the Fermi level are averaged over about 0.1 eV, so beside a steep edge they take in its tail.", "These states are calculated without spin–orbit coupling, which would split Au 5d."], "caution": "Some of these results are doubtful; see the notes after them.", "values": {"filled_shells": {"Ni 3d": {"electrons_per_atom": 9.0, "centre_eV": -1.32, "lower_mark_eV": -3.5, "upper_mark_eV": -0.6}, "Cu 3d": {"electrons_per_atom": 9.8, "centre_eV": -2.9, "lower_mark_eV": -4.5, "upper_mark_eV": -1.7}, "Au 5d": {"electrons_per_atom": 9.7, "centre_eV": -5.47, "lower_mark_eV": -6.5, "upper_mark_eV": -2.3}}, "states_at_the_fermi_level_per_eV_per_atom": 0.33, "mean_states_per_eV_per_atom_in_ranges_from_the_fermi_level": {"−1.5 to 0 eV": 0.69, "−0.3 to 0 eV": 0.38, "0 to 0.3 eV": 0.29, "0 to 1.5 eV": 0.27}, "shares_at_the_fermi_level_percent": {"Cu 3d": 28, "Ni 3d": 14, "Au 5d": 2, "the rest": 56}, "states_at_the_fermi_level_per_eV_per_atom_of_its_element": {"Ni 3d": 0.76, "Cu 3d": 0.11, "Au 5d": 0.097}}, "structure": {"cell": {"a": 8.342, "b": 5.126, "c": 8.832}, "sites": [["Ni", "2a", 0, 0, 0], ["Cu", "2b", 0.5, 0, 0.1649], ["Cu", "2b", 0.5, 0, 0.6655], ["Cu", "4c", 0.2493, 0, 0.8329], ["Cu", "4c", 0.2568, 0, 0.3296], ["Cu", "4d", 0, 0.2493, 0.2494], ["Cu", "4e", 0.5, 0.2486, 0.9142], ["Cu", "8f", 0.2557, 0.2448, 0.0831], ["Au", "2a", 0, 0, 0.4997]], "relaxed_in": "r²SCAN", "starting_structure": "a calculated one from the Alexandria database"}, "ground_state": {"method": "r²SCAN", "program": "our DFT code", "energy_above_hull_meV_per_atom": 27, "magnetic_order": "none"}, "notes_on_the_results": {"notes": ["Within 1.5 eV of the Fermi level the density of states, per eV and atom and averaged over about 0.1 eV, is highest (1.19) at the lower end of that range. Within 1.5 eV of the Fermi level it is lowest (0.22) at +1.35 eV.", "The rest of the states lies in shells that aren't named, such as most elements' outer s, or in no orbital, as between the atoms. At the Fermi level it is so large that the named shells are a poor description. Most metals' empty p shells aren't projected on, so their neighbours' counts and shares take in part of that weight."]}, "run_times": {"this_property": ["Our DFT code, r²SCAN single point with density of states (16 atoms, 320 k-points, 1,800-point k-mesh for the density of states): 4.7 min on 16 vCPUs (Intel Xeon)."]}}